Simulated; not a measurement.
{"formula": "In2AlCrO6", "space_group": "R3", "property": "piezoelectric response", "method": {"name": "r²SCAN+U (U = 1 eV on Cr), from the Berry phases and stresses of strained cells, the Born charges and the vibrations at Γ, at 0 K, with those charges from Berry phases, and with the electronic permittivity in HSE06, in its magnetic order", "program": "dft", "known_error": "In our tests of r²SCAN on three crystals like wurtzite, d₃₃ was 2 to 20% from the measured one, and a soft crystal's coefficients, or those whose electrons' and atoms' parts largely cancel, can be much further off; none of those tests was on a magnet."}, "notes": ["Perturbation theory here doesn't take r²SCAN with spin, so the electronic permittivity, on which k² and g rest in part, is HSE06's. In our tests HSE06's electronic permittivity was 5% below the measured one in MnO, and 7 to 25% below PBEsol+U's in four oxides.", "The coefficients are the independent ones of one domain, in Voigt's notation, with x along a and y in the plane of a and b. e is for a held strain, and d for a free crystal. Both change sign in the inverted crystal.", "The remaining notes are on the crystal's structure and ground state.", "In our tests on oxides, the gap in r²SCAN with a U missed measured ones by 0.5 eV on average, and was about as often too wide as too narrow.", "r²SCAN+U can choose the wrong magnetic order, or give one to a crystal that really has none."], "caution": "The crystal's structure or ground state is in some doubt; see the notes after the results.", "values": {"largest_longitudinal_e_C_per_m2": 2.05, "largest_longitudinal_d_pC_per_N": 9.2, "largest_shear_d_pC_per_N": 8.1, "size_of_hydrostatic_d_pC_per_N": 6.7, "largest_longitudinal_g_mV_m_per_N": 60.8, "largest_thickness_coupling_k2_percent": 11.0, "largest_shear_thickness_coupling_k2_percent": 4.9, "largest_clamped_film_e31f_C_per_m2": 0.63, "largest_harvesting_figure_GPa": 3.5, "e_C_per_m2": {"e11": 0.06, "e14": 0.0, "e15": 0.17, "e22": -0.11, "e31": 0.4, "e33": 2.05}, "d_pC_per_N": {"d11": 0.4, "d14": -0.1, "d15": 1.8, "d22": -0.5, "d31": -1.2, "d33": 9.2}, "elastic_constants_GPa": {"C11": 376, "C12": 165, "C13": 117, "C33": 255, "C44": 102, "C14": 6.4, "C15": -13.7}}, "structure": {"cell": {"a": 5.201, "c": 13.564}, "sites": [["In", "3a", 0, 0, 0], ["In", "3a", 0, 0, 0.5], ["Al", "3a", 0, 0, 0.2175], ["Cr", "3a", 0, 0, 0.7161], ["O", "9b", 0.0572, 0.3388, 0.2875], ["O", "9b", 0.0652, 0.7106, 0.7908]], "relaxed_in": "r²SCAN+U (U = 1 eV on Cr)", "starting_structure": "a calculated one from the Alexandria database"}, "ground_state": {"method": "r²SCAN+U", "program": "dft", "energy_above_hull_meV_per_atom": 53, "magnetic_order": "ferromagnetic", "kind_of_order_is_decided_in_this_method": false}, "notes_on_the_results": {"notes": ["The longitudinal e is largest in size along c, at +2.05 C/m². Of that, −0.06 comes from the electrons with the atoms held, and +2.11 from the atoms' shifts, to which the vibration at 201 cm⁻¹ (42% In, 32% O and 19% Cr, by kinetic energy) gives +1.83.", "A plate's most nearly longitudinal thickness vibration has a coupling k² of up to 11.0%, with the plate's normal along c. Along it, the static permittivity with the cell held is 15.0, and the stiffness against stretching is 255 GPa. A shear thickness vibration's k² is up to 4.9%, with the normal along (x, y, z) = (0.36, 0.49, 0.80). Its motion is along (x, y, z) = (−0.44, −0.55, 0.71), with an e of 0.78 C/m² in size and a stiffness at zero field of 96.9 GPa. The static permittivity along that normal is 13.6.", "In a film that its substrate holds in the plane, the transverse coefficient e₃₁,f, which is the charge on its faces for a stretch in the plane, is up to 0.63 C/m² in size, with the film's normal along (x, y, z) = (−0.57, −0.57, 0.58). With that normal, e₃₁,f is +0.63 C/m² for a stretch along (x, y, z) = (0.34, 0.49, 0.81), against −0.06 for one across that. Of the +0.63, 0.00 comes from the electrons with the atoms held, and +0.63 from the atoms' shifts, to which the vibration at 201 cm⁻¹ (42% In, 32% O and 19% Cr, by kinetic energy) gives +0.71. The harvesting figure e₃₁,f²/ε is up to 3.5 GPa, with the normal along (x, y, z) = (−0.59, −0.59, 0.56), where the film's relative permittivity is 12.9.", "In size, the largest longitudinal d is 9.2 pC/N, along c. The largest voltage coefficient g of a plate with electrodes on its faces, which is d over the free crystal's permittivity, both along its normal, is 60.8 mV m/N, along c. The largest shear coefficient of any cut is 8.1 pC/N in size, with the field along (x, y, z) = (0.15, 0.60, 0.79), and the shear in a plane that contains the field. The hydrostatic coefficient, which is the polarisation that an equal pressure on all sides gives, is 6.7 pC/N in size. For a field along the polar axis, in whichever sense gives the larger result, the least of the three principal strain coefficients is −1.2 pC/N.", "For comparison, the crystal was relaxed again and calculated wholly in PBEsol, with a U of 2.8 eV on Cr. Its volume there is 0.1% smaller. Its gap on the k-mesh is then 1.81 eV. That gives a largest longitudinal e of 2.02 C/m² and d of 9.9 pC/N. That relaxation, and any run in PBEsol with phonons or Berry phases, count in this record's times, but not in its values.", "The remaining notes are on the crystal's structure and ground state.", "The magnetic order is undecided, since the lowest states are too close to rank with confidence.", "The gap depends on the order: in r²SCAN+U and on the same k-points, another state, with opposed spins and no net moment, has a gap that is 0.16 eV wider."]}, "run_times": {"this_property": ["r²SCAN+U finite-difference Γ-point phonons with their ground state (10 atoms, 5×5×5 k-mesh, spin-polarised): 2.1 min on 16 vCPUs (Intel Xeon).", "r²SCAN+U single point with Berry-phase polarisation, 6 runs (10 atoms, spin-polarised): from 25 s to 47 s (both of those: 5×5×5 k-mesh) on 4 vCPUs (Intel Xeon), summing to 3.9 min.", "r²SCAN+U single point with Berry-phase polarisation, 20 runs (10 atoms, 6×6×6 k-mesh, spin-polarised): 16 to 39 s each on 16 vCPUs (Intel Xeon), summing to 7.3 min.", "HSE06 single point (10 atoms, 50 k-points, spin-polarised): 23 s on 16 vCPUs (Intel Xeon).", "HSE06 DFPT permittivity and Born charges with their ground state (10 atoms, 50 k-points, further k-points of its own for the field's response, spin-polarised): 3.1 min on 16 vCPUs (Intel Xeon).", "PBEsol+U single point, 2 runs (10 atoms, spin-polarised): 12 s (98 k-points) and 32 s (7×7×7 k-mesh) on 4 vCPUs (Intel Xeon).", "PBEsol+U relaxation (10 atoms, 98 k-points, spin-polarised, 5 steps): 19 s on 4 vCPUs (Intel Xeon).", "PBEsol+U single point with band energies, 3 runs (10 atoms, 7×7×7 k-mesh, spin-polarised): from 20 s (bands at 7 k-points) to 42 s (bands at 91 k-points) on 4 vCPUs (Intel Xeon), summing to 87 s.", "PBEsol+U DFPT Γ-point phonons, permittivity and Born charges with their ground state (10 atoms, 5×5×5 k-mesh, further k-points of its own for the field's response, spin-polarised): 56 s on 16 vCPUs (Intel Xeon).", "PBEsol+U single point with Berry-phase polarisation, 5 runs (10 atoms, 5×5×5 k-mesh, spin-polarised): 11 to 29 s each on 4 vCPUs (Intel Xeon), summing to 1.8 min.", "Together these used 4.3 vCPU-hours."]}}